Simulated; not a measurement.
{"formula": "YInGeS4", "space_group": "P2_1", "property": "infrared spectrum", "method": {"name": "r²SCAN+rVV10, from the harmonic vibrations at Γ and the Born charges, with the response to a field in r²SCAN", "program": "dft", "known_error": "In our tests of r²SCAN on 200 measured infrared and Raman lines of 41 crystals, half of the frequencies were within 1.6% and nine in ten within 7%, soft ones worst, but no intensity was compared with a measurement."}, "notes": ["By symmetry, the optical modes are 20A + 19B, seen in both Raman and infrared spectra.", "Only a few kinds of bond are examined in naming a mode's motion, so it may also stretch others.", "The lines are at their harmonic, transverse frequencies. Stability away from Γ wasn't calculated. Intensities are areas, averaged over directions and for a mole of the formula as it's written. A relative one has the largest as 100. Brackets give the direction of the field that is absorbed. Only the main shares of the kinetic energy are given.", "The remaining notes are on the crystal's structure and ground state.", "The gap in r²SCAN+rVV10 is typically 20 to 30% too narrow, by our tests."], "structure": {"cell": {"a": 6.434, "b": 6.637, "c": 8.433, "beta": 108.14}, "sites": [["Y", "2a", 0.2287, 0, 0.0527], ["In", "2a", 0.2756, -0.03, 0.5702], ["Ge", "2a", 0.2192, 0.5314, 0.8194], ["S", "2a", 0.0109, 0.2612, 0.7916], ["S", "2a", 0.0276, 0.275, 0.224], ["S", "2a", 0.424, 0.5431, 0.6539], ["S", "2a", 0.4347, 0.5927, 0.0781]], "relaxed_in": "r²SCAN+rVV10", "starting_structure": "a calculated one from the Open Quantum Materials Database"}, "values": {"infrared_active_lines": 39, "strongest_line_cm-1": 236, "its_intensity_km_per_mol": 403, "total_intensity_km_per_mol": 2609, "highest_polar_longitudinal_frequency_cm-1": 425, "lines": [{"frequency_cm-1": 38, "symmetry": "B (⊥ b)", "relative_intensity": 7, "raman_active": true, "kinetic_energy": "In 74%"}, {"frequency_cm-1": 38, "symmetry": "A (∥ b)", "relative_intensity": 0, "raman_active": true, "kinetic_energy": "In 96%"}, {"frequency_cm-1": 43, "symmetry": "A (∥ b)", "relative_intensity": 7, "raman_active": true, "kinetic_energy": "In 76%"}, {"frequency_cm-1": 46, "symmetry": "B (⊥ b)", "relative_intensity": 1, "raman_active": true, "kinetic_energy": "In 88%"}, {"frequency_cm-1": 55, "symmetry": "A (∥ b)", "relative_intensity": 3, "raman_active": true, "kinetic_energy": "In 89%"}, {"frequency_cm-1": 71, "symmetry": "B (⊥ b)", "relative_intensity": 40, "raman_active": true, "kinetic_energy": "In 67%, S 21%"}, {"frequency_cm-1": 87, "symmetry": "B (⊥ b)", "relative_intensity": 4, "raman_active": true, "kinetic_energy": "Ge 44%, S 29%, Y 21%", "motion": "shifts GeS₄ groups"}, {"frequency_cm-1": 89, "symmetry": "A (∥ b)", "relative_intensity": 0, "raman_active": true, "kinetic_energy": "Ge 36%, S 34%, Y 30%", "motion": "shifts GeS₄ groups"}, {"frequency_cm-1": 101, "symmetry": "A (∥ b)", "relative_intensity": 7, "raman_active": true, "kinetic_energy": "Y 48%, S 33%, Ge 16%"}, {"frequency_cm-1": 105, "symmetry": "A (∥ b)", "relative_intensity": 14, "raman_active": true, "kinetic_energy": "S 46%, Y 44%"}, {"frequency_cm-1": 109, "symmetry": "A (∥ b)", "relative_intensity": 4, "raman_active": true, "kinetic_energy": "S 49%, Ge 39%", "motion": "shifts GeS₄ groups"}, {"frequency_cm-1": 116, "symmetry": "B (⊥ b)", "relative_intensity": 4, "raman_active": true, "kinetic_energy": "Y 55%, S 34%"}, {"frequency_cm-1": 126, "symmetry": "A (∥ b)", "relative_intensity": 3, "raman_active": true, "kinetic_energy": "S 82%", "motion": "turns GeS₄ groups"}, {"frequency_cm-1": 134, "symmetry": "B (⊥ b)", "relative_intensity": 3, "raman_active": true, "kinetic_energy": "S 75%", "motion": "turns GeS₄ groups"}, {"frequency_cm-1": 136, "symmetry": "B (⊥ b)", "relative_intensity": 0, "raman_active": true, "kinetic_energy": "Ge 34%, Y 34%, S 31%"}, {"frequency_cm-1": 148, "symmetry": "A (∥ b)", "relative_intensity": 0, "raman_active": true, "kinetic_energy": "S 64%, Y 23%"}, {"frequency_cm-1": 152, "symmetry": "B (⊥ b)", "relative_intensity": 16, "raman_active": true, "kinetic_energy": "S 92%", "motion": "turns GeS₄ groups"}, {"frequency_cm-1": 164, "symmetry": "A (∥ b)", "relative_intensity": 7, "raman_active": true, "kinetic_energy": "S 52%, Y 28%, Ge 20%"}, {"frequency_cm-1": 164, "symmetry": "B (⊥ b)", "relative_intensity": 34, "raman_active": true, "kinetic_energy": "Y 53%, S 27%, Ge 20%"}, {"frequency_cm-1": 177, "symmetry": "A (∥ b)", "relative_intensity": 1, "raman_active": true, "kinetic_energy": "S 66%, Y 23%", "motion": "stretches Y–S"}, {"frequency_cm-1": 186, "symmetry": "B (⊥ b)", "relative_intensity": 5, "raman_active": true, "kinetic_energy": "S 97%", "motion": "turns GeS₄ groups"}, {"frequency_cm-1": 197, "symmetry": "A (∥ b)", "relative_intensity": 45, "raman_active": true, "kinetic_energy": "S 83%, Y 15%", "motion": "stretches Y–S"}, {"frequency_cm-1": 201, "symmetry": "A (∥ b)", "relative_intensity": 22, "raman_active": true, "kinetic_energy": "S 86%", "motion": "stretches Y–S"}, {"frequency_cm-1": 209, "symmetry": "B (⊥ b)", "relative_intensity": 8, "raman_active": true, "kinetic_energy": "S 87%", "motion": "bends GeS₄ groups"}, {"frequency_cm-1": 217, "symmetry": "B (⊥ b)", "relative_intensity": 4, "raman_active": true, "kinetic_energy": "S 88%", "motion": "bends GeS₄ groups"}, {"frequency_cm-1": 235, "symmetry": "A (∥ b)", "relative_intensity": 21, "raman_active": true, "kinetic_energy": "S 90%", "motion": "bends GeS₄ groups"}, {"frequency_cm-1": 236, "symmetry": "B (⊥ b)", "relative_intensity": 100, "raman_active": true, "kinetic_energy": "S 76%", "motion": "bends GeS₄ groups"}, {"frequency_cm-1": 247, "symmetry": "A (∥ b)", "relative_intensity": 4, "raman_active": true, "kinetic_energy": "S 85%", "motion": "bends GeS₄ groups"}, {"frequency_cm-1": 249, "symmetry": "B (⊥ b)", "relative_intensity": 55, "raman_active": true, "kinetic_energy": "S 78%, Y 18%", "motion": "bends GeS₄ groups"}, {"frequency_cm-1": 258, "symmetry": "A (∥ b)", "relative_intensity": 0, "raman_active": true, "kinetic_energy": "S 86%", "motion": "bends GeS₄ groups"}, {"frequency_cm-1": 276, "symmetry": "B (⊥ b)", "relative_intensity": 26, "raman_active": true, "kinetic_energy": "S 88%", "motion": "bends GeS₄ groups"}, {"frequency_cm-1": 361, "symmetry": "A (∥ b)", "relative_intensity": 0, "raman_active": true, "kinetic_energy": "S 94%", "motion": "stretches Ge–S"}, {"frequency_cm-1": 364, "symmetry": "B (⊥ b)", "relative_intensity": 14, "raman_active": true, "kinetic_energy": "S 95%", "motion": "stretches Ge–S"}, {"frequency_cm-1": 380, "symmetry": "B (⊥ b)", "relative_intensity": 48, "raman_active": true, "kinetic_energy": "S 70%, Ge 29%", "motion": "stretches Ge–S antisymmetrically"}, {"frequency_cm-1": 382, "symmetry": "A (∥ b)", "relative_intensity": 23, "raman_active": true, "kinetic_energy": "S 71%, Ge 29%", "motion": "stretches Ge–S antisymmetrically"}, {"frequency_cm-1": 386, "symmetry": "A (∥ b)", "relative_intensity": 35, "raman_active": true, "kinetic_energy": "S 68%, Ge 32%", "motion": "stretches Ge–S antisymmetrically"}, {"frequency_cm-1": 391, "symmetry": "B (⊥ b)", "relative_intensity": 35, "raman_active": true, "kinetic_energy": "S 65%, Ge 34%", "motion": "stretches Ge–S antisymmetrically"}, {"frequency_cm-1": 409, "symmetry": "A (∥ b)", "relative_intensity": 7, "raman_active": true, "kinetic_energy": "S 66%, Ge 34%", "motion": "stretches Ge–S antisymmetrically"}, {"frequency_cm-1": 414, "symmetry": "B (⊥ b)", "relative_intensity": 37, "raman_active": true, "kinetic_energy": "S 68%, Ge 31%", "motion": "stretches Ge–S antisymmetrically"}]}, "ground_state": {"method": "r²SCAN+rVV10", "program": "dft", "energy_above_hull_meV_per_atom": 113, "magnetic_order": "none"}, "notes_on_the_results": {"notes": ["The Born charges, as means over directions and each element's atoms, are 3.64 for Y, 2.27 for In, 2.64 for Ge and −2.14 for S. A line's dipole needn't follow from the mean Born charges, since their principal values run from 3.03 to 4.38 for Y, from 1.58 to 3.01 for In and from −2.58 to −1.42 for S."]}, "run_times": {"this_property": ["r²SCAN+rVV10 finite-difference Γ-point phonons with their ground state (14 atoms, 48 k-points): 7.2 min on 16 vCPUs (Intel Xeon).", "r²SCAN DFPT permittivity and Born charges with their ground state (14 atoms, 48 k-points, further k-points of its own for the field's response): 70 s on 16 vCPUs (Intel Xeon).", "Together these used 2.2 vCPU-hours."]}}